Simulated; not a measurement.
{"formula": "Ni5CuAl6", "space_group": "Cmmm", "property": "optical response and colour of a metal", "method": {"name": "r²SCAN", "program": "dft", "known_error": "In our tests on 21 metals, its reflectance near 633 nm missed the measured one by 4 percentage points in the median, but by 19 to 28 in copper, TiN and AuAl₂, and in an earlier test by 38 in VN."}, "notes": ["The spectrum is that of independent particles, without local fields or spin–orbit coupling. The free electrons' damping isn't calculated, but taken as 0.1 eV. The transitions between bands are smeared by 0.1 eV, and their lifetimes, which would smooth peaks and dips, are left out.", "A reflectance is a flat surface's at normal incidence, and the colour is that of its mirror reflection in daylight. They and ε are means over polarisations. The film is free-standing and has that mean ε, and the sunlight is AM1.5G. The sphere is far smaller than the wavelength, and a value for a range is a mean over photon energy. The dip is the lowest clear local minimum from 390 to 750 nm, and its place is only rough.", "The lowest plasmon is taken as the first energy at which ε₁ rises through zero with an ε₂ under 2, or under 5 if that zero is sharp. The strongest peak of energy loss can lie far higher. Over 8 eV ε₁ often grazes zero, so the plasmon can be many eV wide, and another zero could have counted. Its energy hasn't been tested against measurement."], "values": {"unscreened_plasma_energy_of_free_electrons_eV": 6.39, "least_unscreened_plasma_energy_over_polarisations_eV": 6.04, "polarisation_of_plasmon_and_onset": "none, as they are those of the mean ε", "lowest_plasmon_eV": 17.86, "interband_onset_eV": null, "reflectance_percent": {"450 nm": 51, "550 nm": 43, "633 nm": 29, "650 nm": 29}, "permittivity_at_633_nm": {"ε1": 3.7, "ε2": 6.9}, "dip_in_reflectance": {"wavelength_nm": 650, "reflectance_percent": 29}, "interband_ε2": {"0.5 eV": 40, "0.75 eV": 14, "1 eV": 6.8, "1.25 eV": 4.0, "1.5 eV": 3.2, "2 eV": 6.9, "3 eV": 13, "5 eV": 9.3}, "colour_CIELAB": {"L*": 70, "a*": -8, "b*": -11, "C*": 14}, "sunlight_absorbed_by_an_opaque_piece_percent": 37, "daylight_through_a_10_nm_film_percent": 34, "width_of_hyperbolic_range_eV": 0.0, "absorption_of_a_small_sphere_in_water_um2_per_um3": {"400 to 700 nm": 17, "700 to 1350 nm": 11}, "mean_interband_ε2_from_800_to_2500_nm": 11}, "structure": {"cell": {"a": 4.066, "b": 12.213, "c": 5.754}, "sites": [["Ni", "2a", 0, 0, 0], ["Ni", "4i", 0, 0.3345, 0], ["Ni", "4j", 0, 0.3325, 0.5], ["Cu", "2d", 0, 0, 0.5], ["Al", "4l", 0, 0.5, 0.2458], ["Al", "8n", 0, 0.1686, 0.2473]], "relaxed_in": "r²SCAN", "starting_structure": "a calculated one from the Alexandria database"}, "ground_state": {"method": "r²SCAN", "program": "dft", "energy_above_hull_meV_per_atom": 6, "magnetic_order": "none"}, "notes_on_the_results": {"notes": ["The free electrons' plasma energy is 6.39 eV (6.5 along a, 6.0 along b and 6.6 along c). The mean ε₁ first rises through zero at 1.81 eV, but with an ε₂ of 5.5 that is too damped to count as a plasmon. The lowest zero that is sharp, or has little loss, is the plasmon at 17.86 eV.", "Up to 8 eV, the mean ε₂ of the transitions between bands has local peaks of 18 at 2.5 eV and 10 at 5.8 eV. It is already over 1 at 0.3 eV, the lowest energy that is looked at, so no onset is given. A clear window, in which it stays under 1 just above the plasmon, is looked for only where the plasmon lies under 5 eV.", "Between 0.5 and 5 eV, a small sphere of it in water absorbs with its most prominent peak at 1.69 eV, where its cross-section for each volume is 36 μm² per μm³ and ε is −3.7 + 4.9i for the polarisation that absorbs most. By 5 eV that cross-section has risen further, to 47. The sphere's plasmon needs ε₁ near −3.5 and a small ε₂.", "From 5.55 eV to 5.69 eV, ε₁ is negative for one polarisation and positive for another. But to count as hyperbolic it has to be larger in size than ε₂ in both, and no such range is 0.05 eV wide. Within that stretch it comes nearest at 5.62 eV, where ε is 0.21 + 9.9i along a, −0.41 + 10i along b and 0.43 + 10i along c."]}, "run_times": {"this_property": ["r²SCAN single point with independent-particle optics (12 atoms, 432 k-points, 216-point k-mesh for the optics, 138 bands, k·p interpolation between the k-points): 2.4 min on 4 vCPUs (AMD EPYC)."]}}